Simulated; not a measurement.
{"material": "amorphous Si₈₉Y₁₁ oxide", "family": "silicate glasses and oxynitrides", "design": {"base": "Si", "second": "Y", "second_percent": 11, "third": null, "third_percent": 0, "fourth": null, "fourth_percent": 0, "nitrogen": 0}, "nominal_atomic_percent": {"O": 66.04, "Si": 30.22, "Y": 3.74}, "method": "One cell of this glass, which learned potentials quenched from the melt and DFT then relaxed. One cell's values scatter about the glass's. Springs kept the hot anions from pairing. So fast a quench leaves more disorder than a real glass has, and the composition may really crystallise or unmix. VASP then calculated the cells in r²SCAN+rVV10 at one k-point, without spin. A cell counts as relaxed if no force is over 0.15 eV/Å. A learned potential proposes how the ions follow a strain or a field, and directions in which it slides are pinned. That can leave one cell's modulus a fifth too high. The moduli are Voigt's averages, an upper bound. Neighbours are counted within 1.32 times the cation's usual distance to its three nearest anions, and their means are over the cations. The mean bond length averages each kind of bond's median. The formation energy is from the elements' crystals and molecules, whose runs had their own cutoff and k-meshes, with no correction. The electrons' responses are plain r²SCAN's. The spectrum is of independent electrons on a finer mesh, with the empty bands raised by HSE06's shift. Tauc's line is fitted where α is 30,000 to 200,000 per cm, and no gap is given where it ends well below the cells' lowest transitions. The index is at 633 nm, from ε∞ in a finite field, with that spectrum's dispersion.", "check_against_measurements": {"summary": "Against measurements on dense films and bulk glasses of oxides and oxynitrides, this method's mean error, and its root-mean-square error in a change, were: density 1% low and 5% (45 cases); Young's modulus 18% low and 21% (29 cases); index 1% high and 3% (34 cases); dielectric constant κ 3% low and 37% (76 cases); Tauc gap 13% low and 23% (31 cases, and 1 with no value). Over amorphous materials of all sorts, they were 1% high and 2% for 50 bond lengths, and 1% high and 13% for 53 coordination numbers. No formation energy or thermal conductivity was compared.", "properties": {"density": {"bar": "met", "least_change_taken_as_resolved": "12%"}, "Young's modulus": {"bar": "missed, with an error in a change of 21% (23% among films), against a bar of 11% and 64% for predicting no change", "least_change_taken_as_resolved": "26%"}, "refractive index": {"bar": "missed, with an error in a change of 4.1% among films, against a bar of 3.5% and 19% for predicting no change", "least_change_taken_as_resolved": "7%"}, "dielectric constant κ": {"bar": "missed, with an error in a change of 37% (45% among films), against a bar of 15% and 90% for predicting no change", "least_change_taken_as_resolved": "57%"}, "Tauc gap": {"bar": "missed, with an error in a change of 23%, against a bar of 9% and 39% for predicting no change", "least_change_taken_as_resolved": "26%"}, "mean bond length": {"bar": "missed, with an error in a change of 2.7% among films, against a bar of 2% and 22% for predicting no change", "least_change_taken_as_resolved": "4%"}, "mean coordination number": {"bar": "missed, with an error in a change of 13% (15% among films), against a bar of 10% and 69% for predicting no change", "least_change_taken_as_resolved": "17%"}}}, "atoms_in_the_cell": {"O": 66, "Si": 30, "Y": 4}, "density_g_per_cm3": 2.585, "youngs_modulus_gpa": 59.151, "mean_coordination": 4.088, "mean_bond_length_angstrom": 1.703, "formation_energy_ev_per_atom": -3.033, "static_dielectric_constant": 5.075, "refractive_index": 1.53, "tauc_gap_ev": 6.787, "bulk_modulus_gpa": 41.083, "shear_modulus_gpa": 23.472, "electronic_dielectric_constant": 2.313, "hse06_gap_between_levels_at_gamma_ev": 5.714, "failures": [], "structure_from_the_learned_potential": {"cubic_cell_side_angstrom": 11.325, "positions_angstrom": {"O": [[10.12, 2.071, 1.64], [7.784, 9.224, 4.866], [8.084, 8.839, 0.182], [6.653, 0.285, 4.891], [6.857, 4.422, 0.378], [1.444, 2.632, 1.452], [5.274, 6.086, 1.329], [5.179, 1.262, 9.399], [4.988, 2.42, 4.239], [1.549, 6.711, 4.214], [9.894, 1.433, 8.92], [3.517, 10.732, 9.773], [8.415, 0.986, 6.811], [3.368, 0.775, 7.336], [5.028, 0.015, 0.56], [11.263, 3.305, 10.329], [1.183, 1.817, 8.633], [0.63, 9.033, 6.48], [3.113, 7.123, 0.789], [5.003, 7.929, 8.036], [9.731, 5.546, 7.786], [3.233, 7.969, 5.967], [0.523, 5.114, 1.003], [5.657, 4.641, 5.453], [5.323, 8.451, 10.547], [6.312, 4.152, 2.933], [3.961, 2.314, 2.022], [7.773, 6.166, 2.289], [8.739, 9.815, 2.531], [1.741, 9.314, 4.177], [0.315, 2.156, 3.757], [2.825, 8.239, 9.501], [2.717, 4.006, 3.689], [1.068, 10.042, 8.904], [7.975, 10.713, 8.892], [5.747, 9.955, 3.218], [8.327, 2.384, 11.073], [1.563, 2.475, 6.148], [10.387, 9.819, 4.516], [4.331, 6.089, 10.038], [10.635, 8.126, 8.514], [1.777, 9.903, 0.105], [5.377, 9.635, 5.974], [7.916, 5.817, 4.882], [10.197, 10.555, 7.575], [7.525, 1.621, 2.173], [0.799, 0.111, 5.431], [8.511, 6.853, 9.319], [11.182, 5.979, 9.95], [7.019, 5.793, 7.361], [7.412, 2.722, 5.044], [0.21, 0.659, 10.799], [9.389, 4.794, 0.019], [10.008, 5.005, 3.44], [5.757, 7.208, 5.611], [9.474, 7.549, 3.688], [2.737, 1.316, 4.085], [10.608, 9.639, 0.591], [0.619, 0.166, 1.956], [8.761, 0.048, 0.485], [7.837, 4.209, 9.263], [5.895, 1.783, 6.968], [3.831, 7.953, 3.429], [3.339, 4.331, 0.456], [3.593, 3.012, 7.985], [3.179, 1.75, 10.972]], "Si": [[0.453, 10.749, 0.508], [8.128, 3.943, 10.844], [6.614, 5.891, 5.8], [4.624, 1.695, 7.933], [4.332, 7.651, 9.538], [9.028, 9.855, 0.945], [0.56, 9.873, 5.095], [8.195, 5.483, 8.366], [9.103, 9.085, 3.914], [4.276, 0.583, 10.585], [4.751, 8.187, 6.412], [7.125, 1.417, 5.981], [2.314, 2.05, 7.528], [11.309, 9.452, 7.877], [3.498, 2.668, 3.587], [6.169, 3.54, 4.41], [2.577, 7.899, 4.417], [3.908, 5.847, 0.297], [2.938, 2.809, 0.823], [10.998, 4.763, 11.061], [6.6, 5.21, 1.751], [11.275, 1.817, 9.68], [2.292, 9.708, 9.892], [6.361, 9.997, 4.724], [8.673, 1.536, 1.081], [8.854, 6.06, 3.555], [10.186, 6.666, 8.921], [0.272, 1.741, 2.17], [1.325, 1.5, 4.872], [9.07, 0.265, 8.125]], "Y": [[0.828, 5.072, 3.124], [4.671, 8.403, 1.633], [7.282, 8.854, 9.612], [5.697, 0.75, 2.517]]}}, "structure_relaxed_by_dft": {"cubic_cell_side_angstrom": 11.313, "positions_angstrom": {"O": [[10.105, 2.058, 1.642], [7.779, 9.219, 4.873], [8.093, 8.815, 0.163], [6.656, 0.294, 4.889], [6.849, 4.431, 0.361], [1.436, 2.623, 1.443], [5.261, 6.085, 1.319], [5.186, 1.254, 9.398], [4.993, 2.407, 4.223], [1.543, 6.709, 4.224], [9.882, 1.43, 8.934], [3.515, 10.71, 9.737], [8.416, 0.999, 6.809], [3.373, 0.779, 7.327], [4.998, 11.293, 0.567], [11.261, 3.299, 10.327], [1.188, 1.802, 8.629], [0.629, 9.031, 6.478], [3.106, 7.125, 0.774], [4.997, 7.921, 8.028], [9.719, 5.532, 7.766], [3.228, 7.967, 5.959], [0.538, 5.104, 1.006], [5.63, 4.634, 5.428], [5.306, 8.441, 10.541], [6.298, 4.149, 2.914], [3.953, 2.301, 2.012], [7.77, 6.161, 2.277], [8.728, 9.792, 2.523], [1.739, 9.318, 4.172], [0.32, 2.171, 3.758], [2.814, 8.22, 9.483], [2.726, 4.006, 3.68], [1.046, 10.021, 8.92], [7.948, 10.707, 8.887], [5.743, 9.943, 3.216], [8.316, 2.375, 11.059], [1.574, 2.492, 6.151], [10.376, 9.819, 4.514], [4.327, 6.072, 10.019], [10.594, 8.117, 8.499], [1.807, 9.901, 0.12], [5.37, 9.634, 5.973], [7.897, 5.801, 4.863], [10.175, 10.547, 7.579], [7.508, 1.623, 2.173], [0.795, 0.127, 5.435], [8.491, 6.824, 9.309], [11.169, 5.976, 9.939], [7.007, 5.771, 7.339], [7.414, 2.737, 5.043], [0.226, 0.657, 10.804], [9.382, 4.784, 0.016], [10.0, 4.99, 3.428], [5.752, 7.208, 5.603], [9.464, 7.537, 3.698], [2.735, 1.317, 4.087], [10.613, 9.623, 0.594], [0.627, 0.161, 1.978], [8.753, 0.04, 0.486], [7.832, 4.185, 9.24], [5.897, 1.795, 6.962], [3.824, 7.956, 3.416], [3.337, 4.321, 0.45], [3.6, 3.016, 8.0], [3.17, 1.735, 10.952]], "Si": [[0.471, 10.735, 0.525], [8.12, 3.933, 10.824], [6.594, 5.878, 5.781], [4.63, 1.698, 7.934], [4.322, 7.634, 9.524], [9.03, 9.834, 0.939], [0.56, 9.876, 5.096], [8.182, 5.461, 8.344], [9.095, 9.076, 3.914], [4.267, 0.567, 10.567], [4.746, 8.185, 6.406], [7.127, 1.429, 5.976], [2.32, 2.057, 7.533], [11.285, 9.442, 7.875], [3.501, 2.662, 3.579], [6.167, 3.536, 4.389], [2.574, 7.902, 4.411], [3.902, 5.841, 0.294], [2.928, 2.8, 0.813], [10.994, 4.758, 11.053], [6.588, 5.216, 1.736], [11.271, 1.811, 9.68], [2.289, 9.689, 9.883], [6.357, 9.995, 4.725], [8.66, 1.528, 1.081], [8.845, 6.048, 3.545], [10.17, 6.651, 8.906], [0.269, 1.739, 2.175], [1.324, 1.516, 4.879], [9.053, 0.274, 8.13]], "Y": [[0.833, 5.074, 3.132], [4.631, 8.449, 1.61], [7.266, 8.844, 9.598], [5.685, 0.737, 2.505]]}}, "run_times": ["melt and quench on the learned potential PET-MAD-S 1.6 (with VASP's single points, to correct its pressure), 6 runs (98 to 103 atoms): 5,059 to 6,545 s each on 4 vCPUs (AMD EPYC).", "r²SCAN+rVV10 relaxation in VASP, 6 runs (98 to 103 atoms): 278 to 855 s each on 16 vCPUs (AMD EPYC, Intel Xeon).", "r²SCAN response to a field in VASP, 4 runs (100 to 103 atoms): 1,241 to 1,868 s each on 16 vCPUs (AMD EPYC, Intel Xeon).", "r²SCAN+rVV10 force constants in VASP, 4 runs (100 to 103 atoms): 629 to 836 s each on 16 vCPUs (AMD EPYC, Intel Xeon).", "r²SCAN+rVV10 elastic constants in VASP, 5 runs (98 to 103 atoms): 740 to 3,076 s each on 16 vCPUs (AMD EPYC, Intel Xeon).", "HSE06 levels in VASP, 4 runs (100 to 103 atoms): 157 to 246 s each on 16 vCPUs (AMD EPYC, Intel Xeon).", "r²SCAN optical spectrum in VASP, 4 runs (100 to 103 atoms): 540 to 932 s each on 16 vCPUs (AMD EPYC).", "r²SCAN response to a field in VASP (again, by damped steps, as the Born charges had missed their sum rule) (100 atoms): 1,736 s on 16 vCPUs (Intel Xeon).", "r²SCAN+rVV10 elastic constants in VASP, with no result: 735 s on 16 vCPUs (Intel Xeon)."]}